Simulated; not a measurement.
{"formula": "CrSnSe4", "space_group": "C2/m", "property": "one free layer's structure and bands, and the energy to peel it off the crystal", "method": {"name": "r²SCAN+rVV10", "program": "dft", "known_error": "Layers with moments or a Hubbard U are all but untested against measurement, and in our tests of r²SCAN+rVV10 on others its exfoliation energies lay within the wide scatter of measurements for three crystals and 35% under the one measurement for a fourth, and of gapless layers only graphene has been compared, whose work function it put 0.3 eV too low."}, "notes": ["Energies are for each Å² that the layer has in the crystal.", "The layer's values leave out spin–orbit coupling.", "The free layer keeps the order of spins that it has within the crystal, and no other was tried.", "r²SCAN can give a metal moments that the real one lacks, so the layer's may be false, and so may the bands that it has with them.", "The shortest contact between the crystal's layers is Se–Se.", "The layer was relaxed with about 14 Å of vacuum between its images, keeping its symmetry, and wasn't tested for distortions or unstable vibrations. Its cell is converged to about 0.3% by its stress, with any steps made between relaxations in fixed cells.", "The space group and the ground state are the bulk crystal's, as are the sizes of the errors in the later notes, though their warnings about the method hold for the layer too.", "The remaining notes are on the crystal's structure and ground state.", "Without a U, r²SCAN+rVV10 can turn an insulating sulfide or selenide with moments into a metal, as r²SCAN did GaV₄S₈ in our tests, though most such metals had no gap in HSE06 either.", "r²SCAN+rVV10 can give a metal moments that are too large, or that the real one lacks, and can choose the wrong order."], "caution": "Some of these results are doubtful; see the notes after them.", "values": {"exfoliation_energy_meV_per_Å2": 20.8, "exfoliation_energy_meV_per_atom": 83, "exfoliation_energy_from_a_better_stacking_meV_per_Å2": 21.8, "layer_band_gap_eV": 0.0, "layer_states_at_fermi_level_per_eV_per_atom": 0.42, "layer_work_function_eV": 6.23, "layer_magnetic_order": "antiferromagnetic", "layer_thickness_between_outermost_nuclei_Å": 3.17, "layer_strain_when_freed_percent": {"least": -2.6, "greatest": -1.9}, "layer_spacing_in_the_crystal_Å": 5.85, "shortest_contact_between_layers_Å": 3.6}, "structure": {"free_layer": {"layer_group_in_its_standard_setting": "p2/m11", "cell": {"a": 3.557, "b": 12.881, "gamma": 90.0}, "columns": ["element", "x", "y", "height_Å", "moment_within_its_sphere_μB"], "atoms": [["Cr", 0.0, 0.0, 0.0, -2.75], ["Cr", 0.0, 0.5, 0.0, 2.75], ["Sn", 0.5, 0.25, 0.0, 0.0], ["Sn", 0.5, 0.75, 0.0, 0.0], ["Se", 0.0, 0.1507, -1.587, 0.1], ["Se", 0.0, 0.6507, -1.587, -0.1], ["Se", 0.5, 0.4209, -1.494, -0.12], ["Se", 0.5, 0.9209, -1.494, 0.12], ["Se", 0.5, 0.0791, 1.494, 0.12], ["Se", 0.5, 0.5791, 1.494, -0.12], ["Se", 0.0, 0.3493, 1.587, -0.1], ["Se", 0.0, 0.8493, 1.587, 0.1]], "relaxed_in": "r²SCAN+rVV10"}, "bulk_crystal": {"cell": {"a": 11.933, "b": 3.651, "c": 6.566, "beta": 101.39}, "sites": [["Cr", "2a", 0, 0, 0], ["Sn", "2d", 0, 0.5, 0.5], ["Se", "4i", 0.13, 0, 0.3519], ["Se", "4i", 0.3775, 0, 0.1107]], "relaxed_in": "r²SCAN+rVV10", "starting_structure": "a calculated one from the Alexandria database"}}, "ground_state": {"method": "r²SCAN+rVV10", "program": "dft", "energy_above_hull_meV_per_atom": 64, "magnetic_order": "antiferromagnetic"}, "notes_on_the_results": {"notes": ["By an estimate from runs of rigid layers, the crystal would gain 1.0 meV/Å² by sliding its layers to another stacking.", "The cell given is the layer's magnetic one, with 2 times the area of its chemical cell."]}, "run_times": {"this_property": ["r²SCAN+rVV10 single point, 11 runs (12 atoms, spin-polarised): from 22 s (80 k-points, cell with vacuum) to 3.8 min (900 k-points) on 16 vCPUs (AMD EPYC), summing to 22 min.", "r²SCAN+rVV10 relaxation in a fixed cell, 5 runs (12 atoms, 75 k-points, spin-polarised, cell with vacuum): from 21 s (4 steps) to 31 s (5 steps) on 16 vCPUs (AMD EPYC), summing to 2.1 min.", "r²SCAN+rVV10 single point with band energies (12 atoms, 80 k-points, bands at 111 k-points, spin-polarised, cell with vacuum): 67 s on 16 vCPUs (AMD EPYC).", "Together these used 6.7 vCPU-hours."]}}